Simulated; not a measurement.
{"formula": "Rb2Cu2MnTe4", "space_group": "C2/m", "property": "orbital make-up of the electronic states", "method": {"name": "r²SCAN+rVV10, with Löwdin's projections of the states", "program": "our DFT code", "known_error": "In our tests on 61 crystals, our DFT code and VASP agreed within 0.05 eV on a centre and 1 point on a share nine times in ten, but another choice of orbitals often changes a share by 10 to 60% of itself, and typically moves a centre by 0.1 eV, or by 0.3 for an early metal's d and 0.7 for a metal's p."}, "notes": ["Our DFT code projects the states on free atoms' orbitals, made orthogonal by Löwdin's method, and our own script averages over energy, so counts and shares are approximate.", "A shell's centre is the mean energy of the middle 80% of its filled states, over all its element's atoms, and its marks are the means around their 10% and 90% points. Its count includes its share of the bonds, so a formally empty shell has one too.", "Energies are from the Fermi level, and states are counted down to −12 eV, or −17 for Rb 4p, Te 5s and Te 5p. A shell may have gaps between its marks, so its centre is a mean and needn't be a level. Weight in a distant band can pull a mark far out, and the centre too.", "Densities of states are of both spins, and are converged to about 5%, except beside narrow peaks and in dips. Those at the Fermi level are averaged over about 0.1 eV, so beside a steep edge they take in its tail.", "The empty d shell of Rb isn't projected on, though those of Ca, Sr and Ba are. So the other atoms' figures take in part of that weight, and can read up to about a fifth higher than they would beside one of those three.", "The rest of the states lies in shells that aren't named, such as most elements' outer s, or in no orbital, as between the atoms. Most metals' empty p shells aren't projected on, so their neighbours' counts and shares take in part of that weight.", "These states are calculated without spin–orbit coupling, which would split Rb 4p and Te 5p.", "The remaining notes are on the crystal's structure and ground state.", "r²SCAN+rVV10 can give a metal moments that are too large, or that the real one lacks, and can choose the wrong order."], "caution": "The crystal's structure or ground state is in some doubt; see the notes after the results.", "values": {"filled_shells": {"Rb 4p": {"electrons_per_atom": 6.0, "centre_eV": -11.39, "lower_mark_eV": -11.7, "upper_mark_eV": -11.0}, "Cu 3d": {"electrons_per_atom": 9.7, "centre_eV": -2.74, "lower_mark_eV": -3.7, "upper_mark_eV": -1.4}, "Mn 3d": {"electrons_per_atom": 5.5, "centre_eV": -3.2, "lower_mark_eV": -4.5, "upper_mark_eV": -1.4}, "Te 5s": {"electrons_per_atom": 1.8, "centre_eV": -10.91, "lower_mark_eV": -12.0, "upper_mark_eV": -7.8}, "Te 5p": {"electrons_per_atom": 4.8, "centre_eV": -2.32, "lower_mark_eV": -4.7, "upper_mark_eV": -0.4}}, "states_at_the_fermi_level_per_eV_per_atom": 0.32, "mean_states_per_eV_per_atom_in_ranges_from_the_fermi_level": {"−1.5 to 0 eV": 0.72, "−0.3 to 0 eV": 0.53, "0 to 0.3 eV": 0.24, "0 to 1.5 eV": 0.17}, "shares_at_the_fermi_level_percent": {"Te 5p": 71, "Cu 3d": 17, "Mn 3d": 7, "Te 5s": 1, "the rest": 4}, "states_at_the_fermi_level_per_eV_per_atom_of_its_element": {"Cu 3d": 0.25, "Mn 3d": 0.19, "Te 5s": 0.008, "Te 5p": 0.51}}, "structure": {"cell": {"a": 13.673, "b": 4.022, "c": 10.617, "beta": 113.92}, "sites": [["Rb", "4i", 0.3288, 0, 0.3332], ["Cu", "4i", 0.4608, 0, 0.811], ["Mn", "2a", 0, 0, 0], ["Te", "4i", 0.0653, 0, 0.344], ["Te", "4i", 0.3543, 0, 0.9703]], "relaxed_in": "r²SCAN+rVV10", "starting_structure": "a calculated one from the Alexandria database"}, "ground_state": {"method": "r²SCAN+rVV10", "program": "our DFT code", "energy_above_hull_meV_per_atom": 46, "magnetic_order": "ferromagnetic", "kind_of_order_is_decided_in_this_method": false}, "notes_on_the_results": {"notes": ["Within 1.5 eV of the Fermi level the density of states, per eV and atom and averaged over about 0.1 eV, is highest (1.18) at −0.50 eV. It stays above half of that from −0.88 to −0.18 eV. Within 1.5 eV of the Fermi level it is lowest (0.049) at +1.20 eV.", "The remaining notes are on the crystal's structure and ground state.", "The magnetic order is undecided, since the lowest states are too close to rank with confidence."]}, "run_times": {"this_property": ["Our DFT code, r²SCAN+rVV10 single point with density of states, 2 runs (9 atoms, 18×18×18 k-mesh for the density of states, spin-polarised): 10 min (10×10×10 k-mesh) and 13 min (14×14×14 k-mesh) on 16 vCPUs (Intel Xeon)."]}}